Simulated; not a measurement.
{"formula": "LaPtAl", "space_group": "P-62m", "property": "optical response and colour of a metal", "method": {"name": "r²SCAN", "program": "dft", "known_error": "In our tests on 21 metals, its reflectance near 633 nm missed the measured one by 4 percentage points in the median, but by 19 to 28 in copper, TiN and AuAl₂, and in an earlier test by 38 in VN."}, "notes": ["The spectrum is that of independent particles, without local fields or spin–orbit coupling. The free electrons' damping isn't calculated, but taken as 0.1 eV. The transitions between bands are smeared by 0.1 eV, and their lifetimes, which would smooth peaks and dips, are left out.", "A reflectance is a flat surface's at normal incidence, and the colour is that of its mirror reflection in daylight. They and ε are means over polarisations. The film is free-standing and has that mean ε, and the sunlight is AM1.5G. The sphere is far smaller than the wavelength, and a value for a range is a mean over photon energy. The dip is the lowest clear local minimum from 390 to 750 nm, and its place is only rough.", "r²SCAN misplaces the f levels of La, so the transitions from or to them are unreliable.", "The lowest plasmon is taken as the first energy at which ε₁ rises through zero with an ε₂ under 2, or under 5 if that zero is sharp. The strongest peak of energy loss can lie far higher. Over 8 eV ε₁ often grazes zero, so the plasmon can be many eV wide, and another zero could have counted. Its energy hasn't been tested against measurement."], "caution": "The crystal's structure or ground state is in some doubt; see the notes after the results.", "values": {"unscreened_plasma_energy_of_free_electrons_eV": 3.0, "least_unscreened_plasma_energy_over_polarisations_eV": 2.7, "polarisation_of_plasmon_and_onset": "along c", "lowest_plasmon_eV": 13.82, "interband_onset_eV": null, "reflectance_percent": {"450 nm": 49, "550 nm": 54, "633 nm": 50, "650 nm": 52}, "permittivity_at_633_nm": {"ε1": 0.63, "ε2": 16}, "dip_in_reflectance": {"wavelength_nm": 400, "reflectance_percent": 40}, "interband_ε2": {"0.5 eV": 67, "0.75 eV": 42, "1 eV": 31, "1.25 eV": 25, "1.5 eV": 24, "2 eV": 16, "3 eV": 10, "5 eV": 9.0}, "colour_CIELAB": {"L*": 77, "a*": -3, "b*": 4, "C*": 5}, "sunlight_absorbed_by_an_opaque_piece_percent": 44, "daylight_through_a_10_nm_film_percent": 26, "width_of_hyperbolic_range_eV": 0.0, "absorption_of_a_small_sphere_in_water_um2_per_um3": {"400 to 700 nm": 18, "700 to 1350 nm": 5.8}, "mean_interband_ε2_from_800_to_2500_nm": 35}, "structure": {"cell": {"a": 7.322, "c": 4.235}, "sites": [["La", "3f", 0.4233, 0, 0], ["Pt", "1a", 0, 0, 0], ["Pt", "2d", "1/3", "2/3", 0.5], ["Al", "3g", 0.7769, 0, 0.5]], "relaxed_in": "r²SCAN", "starting_structure": "a calculated one from the Open Quantum Materials Database"}, "ground_state": {"method": "r²SCAN", "program": "dft", "energy_above_hull_meV_per_atom": 13, "magnetic_order": "none"}, "notes_on_the_results": {"notes": ["The free electrons' plasma energy is 3.00 eV (2.7 across c and 3.5 along c). The plasmon is given for light polarised along c, where the crystal conducts best. That polarisation's ε₁ first rises through zero at 1.40 eV, but with an ε₂ of 16 that is too damped to count as a plasmon. The lowest zero that is sharp, or has little loss, is the plasmon at 13.82 eV.", "For light polarised along c, the ε₂ of the transitions between bands is already over 1 at 0.3 eV, the lowest energy that is looked at, so no onset is given. A clear window, in which it stays under 1 just above the plasmon, is looked for only where the plasmon lies under 5 eV.", "At 633 nm, by axis, ε is −1.4 + 16i across c and 4.7 + 17i along c. Depending on the polarisation, it reflects 52% across c and 47% along c, a contrast of 5 points.", "The absorption of a small sphere of it in water has no strong, clear peak between 0.5 and 5 eV, but rises to 51 μm² per μm³ by 5 eV. The sphere's plasmon needs ε₁ near −3.5 and a small ε₂.", "From 2.17 eV to 3.11 eV, ε₁ is negative for one polarisation and positive for another, and that is the widest of several such stretches. But to count as hyperbolic it has to be larger in size than ε₂ in both, and no such range is 0.05 eV wide. Within that stretch it comes nearest at 2.60 eV, where ε is −3.6 + 14i across c and 4.2 + 12i along c.", "The remaining notes are on the crystal's structure and ground state.", "The crystal lies 13 meV per atom above another structure of this formula, one from the Materials Project in space group Pnma."]}, "run_times": {"this_property": ["r²SCAN single point with independent-particle optics (9 atoms, 360 k-points, 156 bands, k·p interpolation between the k-points): 1.8 min on 4 vCPUs (AMD EPYC)."]}}